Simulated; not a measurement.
{"formula": "AgBiSe2", "space_group": "R-3m", "property": "point defect", "of": {"defect": "N on Se's site"}, "method": {"name": "HSE06 supercell at one k-point, with the atoms held where r²SCAN left them after a search in PBEsol, and corrected for its size", "program": "VASP 6.6.1, with our DFT code for the band gap and the permittivities, and pydefect 0.10.1 for the correction"}, "notes": ["Charges from +3 to −1 were calculated, in a supercell of 48 atoms whose images lie 10.9 Å apart. There, at one mean-value k-point, away from Γ, VASP relaxed 18 defect structures with PBEsol, and then, with r²SCAN, the best at each charge that the defect held. A relaxation stops, often at its first step in the second functional, once it is predicted to gain under 4 meV more in the first or 8 meV in the second, and that gain is counted. One that runs out of steps may have up to 50 meV left. The size correction (after Kumagai and Oba) uses a static permittivity of 41 to 105 by axis.", "Only the nearest neighbours are listed, so longer bonds may be left out.", "A shallow level's depth isn't the hybrid's own, since the model takes its mass and permittivity from the study in r²SCAN.", "The remaining notes are on the crystal's structure and ground state.", "A measured crystal that otherwise matches it is reported with a distortion to a lower symmetry, which the calculated one lacks.", "r²SCAN puts Cu's and Ag's filled d levels too high, so such a compound's gap is typically 0.6 to 1.1 eV too narrow, and can close.", "With spin–orbit coupling a gap in r²SCAN is usually too narrow, so it needn't be nearer the real one than the gap without."], "caution": "Some of these results are doubtful; see the notes after them.", "structure": {"cell": {"a": 4.171, "c": 19.801}, "sites": [["Ag", "3a", 0, 0, 0], ["Bi", "3b", 0, 0, 0.5], ["Se", "6c", 0, 0, 0.2538]], "relaxed_in": "r²SCAN", "starting_structure": "a measured one from the Crystallography Open Database"}, "values": {"host_band_gap_eV": 0.72, "stable_charges": [0, -1], "transition_levels": [{"charges": "0/-1", "above_valence_band_eV": 0.0, "below_conduction_band_eV": 0.72, "kind": "shallow acceptor"}]}, "ground_state": {"method": "r²SCAN", "program": "our DFT code", "energy_above_hull_meV_per_atom": 0, "magnetic_order": "none"}, "notes_on_the_results": {"notes": ["VASP then ran HSE06 on two of the defect's structures and on the perfect cell, with the atoms held. Those are the states that were stable in r²SCAN or might become so, and the hybrid hasn't tested any other charge. The valence-band top is the perfect cell's highest level, moved by r²SCAN's step from its k-point to the true top, and the gap of 0.7 eV is HSE06's by our DFT code. These values leave out spin–orbit coupling, which narrows the ground state's gap by 0.28 eV.", "As the Fermi level rises through the gap, the defect's charge goes from 0 to −1. (0/−1) is shallow: no deeper state of its hole was found, and a hydrogen-like model with a calculated band mass of 0.26 free-electron masses binds it by under 0.01 eV. No positive state was found to be stable in the gap.", "Counting from the valence-band top, the study from r²SCAN's energies, in the same gap, has (0/−1) shallow, under 0.01 eV from the valence-band top by a hydrogen-like model.", "At a charge of −1, it has 3 Bi at 2.25 Å, where Se had 3 Ag at 2.88 Å and 3 Bi at 2.96 Å (of which 3 Ag are now 3.42 to 3.51 Å away), and lies 0.8 Å off the site.", "In HSE06 some of the charge is in a band at a charge of 0, so that state is left out.", "These further numbers aren't settled. A state at a charge of 0 isn't counted, since some of the charge is in a band. If it is counted, then by HSE06's own states, at 0 and −1, (0/−1) lies 0.22 eV inside the valence band. The energy of so spread a hole depends on the cell. At its one k-point, the perfect crystal's highest filled level lies 0.46 eV below the valence-band top, and the hole gains up to 0.11 eV by exchange with itself.", "The remaining notes are on the crystal's structure and ground state.", "The crystal's relaxation began in space group P-3m1 with 12 atoms in the primitive cell, and ended within 0.03 Å of the higher symmetry of space group R-3m.", "Learned potentials relaxed some other structures of this formula and put them higher, and DFT didn't calculate them, so one may still be lower."], "on_the_method": {"known_error": "Only two deep acceptors' levels were checked, which were 0.06 and 0.13 eV deeper than measured."}}, "run_times": {"this_property": ["Our DFT code, HSE06 single point with band energies (4 atoms, 196 k-points, bands at 7 k-points): 80 s on 16 vCPUs (AMD EPYC).", "Our DFT code, HSE06 single point (4 atoms, 196 k-points): 23 s on 16 vCPUs (AMD EPYC).", "Our DFT code, r²SCAN single point with band energies (4 atoms, 196 k-points, bands at 4 k-points): 7 s on 4 vCPUs (AMD EPYC).", "Our DFT code, r²SCAN DFPT Γ-point phonons, permittivity and Born charges with their ground state (4 atoms, 256 k-points, 1,372-point k-mesh for the density and further k-points of its own for the field's response): 53 s on 16 vCPUs (AMD EPYC).", "pydefect, finite-size charge corrections, 21 runs: 2 to 3 s each on 4 vCPUs, summing to 47 s.", "Its runs, timed or not, include those on the perfect crystal, and the semilocal search for the defect's structures."]}}